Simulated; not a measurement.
{"formula": "Ti2FeRhSb2", "space_group": "R3m", "property": "orbital make-up of the electronic states", "method": {"name": "r²SCAN, with Löwdin's projections of the states", "program": "our DFT code", "known_error": "In our tests on 61 crystals, our DFT code and VASP agreed within 0.05 eV on a centre and 1 point on a share nine times in ten, but another choice of orbitals often changes a share by 10 to 60% of itself, and typically moves a centre by 0.1 eV, or by 0.3 for an early metal's d and 0.7 for a metal's p."}, "notes": ["Our DFT code projects the states on free atoms' orbitals, made orthogonal by Löwdin's method, and our own script averages over energy, so counts and shares are approximate.", "A shell's centre is the mean energy of the middle 80% of its filled states, over all its element's atoms, and its marks are the means around their 10% and 90% points. Its count includes its share of the bonds, so a formally empty shell has one too.", "Energies are from the Fermi level, and states are counted down to −12 eV, or −17 for Ti 3d, Sb 5s and Sb 5p. A shell may have gaps between its marks, so its centre is a mean and needn't be a level. Weight in a distant band can pull a mark far out, and the centre too.", "Densities of states are of both spins, and are converged to about 5%, except beside narrow peaks and in dips. Those at the Fermi level are averaged over about 0.1 eV, so beside a steep edge they take in its tail.", "The rest of the states lies in shells that aren't named, such as most elements' outer s, or in no orbital, as between the atoms. Most metals' empty p shells aren't projected on, so their neighbours' counts and shares take in part of that weight.", "These states are calculated without spin–orbit coupling, which would split Sb 5p.", "The remaining notes are on the crystal's structure and ground state.", "r²SCAN puts the magnetic metals Cr, Fe and Co too low in energy beside many of their compounds, so one that has been made can seem unstable, most of all where that element is among its competing phases.", "r²SCAN can give a metal moments that are too large, or that the real one lacks, and can choose the wrong order."], "values": {"filled_shells": {"Ti 3d": {"electrons_per_atom": 2.9, "centre_eV": -1.76, "lower_mark_eV": -4.7, "upper_mark_eV": -0.5}, "Fe 3d": {"electrons_per_atom": 6.9, "centre_eV": -2.14, "lower_mark_eV": -3.8, "upper_mark_eV": -0.8}, "Rh 4d": {"electrons_per_atom": 8.5, "centre_eV": -3.03, "lower_mark_eV": -4.7, "upper_mark_eV": -1.5}, "Sb 5s": {"electrons_per_atom": 1.5, "centre_eV": -10.24, "lower_mark_eV": -10.9, "upper_mark_eV": -7.1}, "Sb 5p": {"electrons_per_atom": 3.7, "centre_eV": -3.66, "lower_mark_eV": -5.4, "upper_mark_eV": -1.1}}, "states_at_the_fermi_level_per_eV_per_atom": 0.34, "mean_states_per_eV_per_atom_in_ranges_from_the_fermi_level": {"−1.5 to 0 eV": 0.9, "−0.3 to 0 eV": 0.42, "0 to 0.3 eV": 0.4, "0 to 1.5 eV": 0.51}, "shares_at_the_fermi_level_percent": {"Ti 3d": 40, "Fe 3d": 39, "Sb 5p": 9, "Rh 4d": 4, "the rest": 8}, "states_at_the_fermi_level_per_eV_per_atom_of_its_element": {"Ti 3d": 0.41, "Fe 3d": 0.79, "Rh 4d": 0.077, "Sb 5s": 0.005, "Sb 5p": 0.089}}, "structure": {"cell": {"a": 4.254, "c": 21.157}, "sites": [["Ti", "3a", 0, 0, 0], ["Ti", "3a", 0, 0, 0.4957], ["Fe", "3a", 0, 0, 0.1232], ["Rh", "3a", 0, 0, 0.6246], ["Sb", "3a", 0, 0, 0.2437], ["Sb", "3a", 0, 0, 0.7498]], "relaxed_in": "r²SCAN", "starting_structure": "a calculated one, made by putting other elements into a structure from the Materials Project or the Crystallography Open Database and relaxing it with the learned potential PET-OMat"}, "ground_state": {"method": "r²SCAN", "program": "our DFT code", "energy_above_hull_meV_per_atom": 21, "magnetic_order": "antiferromagnetic"}, "notes_on_the_results": {"notes": ["Within 1.5 eV of the Fermi level the density of states, per eV and atom and averaged over about 0.1 eV, is highest (1.57) at the upper end of that range. Within 1.5 eV of the Fermi level it is lowest (0.009) at +0.80 eV."]}, "run_times": {"this_property": ["Our DFT code, r²SCAN single point with density of states (12 atoms, 10×10×10 k-mesh, 18×18×18 k-mesh for the density of states, spin-polarised): 3.6 min on 16 vCPUs (AMD EPYC)."]}}